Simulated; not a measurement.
{"formula": "CaAg2In2", "space_group": "C2/m", "property": "orbital make-up of the electronic states", "method": {"name": "r²SCAN, with Löwdin's projections of the states", "program": "our DFT code", "known_error": "In our tests on 61 crystals, our DFT code and VASP agreed within 0.05 eV on a centre and 1 point on a share nine times in ten, but another choice of orbitals often changes a share by 10 to 60% of itself, and typically moves a centre by 0.1 eV, or by 0.3 for an early metal's d and 0.7 for a metal's p."}, "notes": ["Our DFT code projects the states on free atoms' orbitals, made orthogonal by Löwdin's method, and our own script averages over energy, so counts and shares are approximate.", "A shell's centre is the mean energy of the middle 80% of its filled states, over all its element's atoms, and its marks are the means around their 10% and 90% points. Its count includes its share of the bonds, so a formally empty shell has one too.", "Energies are from the Fermi level, and states are counted down to −12 eV, or −17 for In 5s and In 5p. A shell may have gaps between its marks, so its centre is a mean and needn't be a level. Weight in a distant band can pull a mark far out, and the centre too.", "Densities of states are of both spins, and are converged to about 5%, except beside narrow peaks and in dips. Those at the Fermi level are averaged over about 0.1 eV, so beside a steep edge they take in its tail.", "The rest of the states lies in shells that aren't named, such as most elements' outer s, or in no orbital, as between the atoms. Most metals' empty p shells aren't projected on, so their neighbours' counts and shares take in part of that weight.", "The empty d shell of Ca is projected on for the shares, and not for the counts.", "The d shell of Ca is wide enough to take in part of the neighbours' states, so its weight at the Fermi level can be too high.", "These states are calculated without spin–orbit coupling, which would split In 5p."], "values": {"filled_shells": {"Ag 4d": {"electrons_per_atom": 9.8, "centre_eV": -5.24, "lower_mark_eV": -6.1, "upper_mark_eV": -4.5}, "In 5s": {"electrons_per_atom": 1.3, "centre_eV": -5.61, "lower_mark_eV": -7.9, "upper_mark_eV": -1.5}, "In 5p": {"electrons_per_atom": 2.6, "centre_eV": -2.51, "lower_mark_eV": -6.2, "upper_mark_eV": -0.4}}, "states_at_the_fermi_level_per_eV_per_atom": 0.44, "mean_states_per_eV_per_atom_in_ranges_from_the_fermi_level": {"−1.5 to 0 eV": 0.4, "−0.3 to 0 eV": 0.44, "0 to 0.3 eV": 0.4, "0 to 1.5 eV": 0.36}, "shares_at_the_fermi_level_percent": {"In 5p": 56, "Ca 3d": 18, "In 5s": 7, "Ag 4d": 4, "the rest": 15}, "states_at_the_fermi_level_per_eV_per_atom_of_its_element": {"Ca 3d": 0.39, "Ag 4d": 0.047, "In 5s": 0.08, "In 5p": 0.61}}, "structure": {"cell": {"a": 10.57, "b": 4.668, "c": 5.365, "beta": 113.07}, "sites": [["Ca", "2a", 0, 0, 0], ["Ag", "4i", 0.2703, 0, 0.8713], ["In", "4i", 0.3522, 0, 0.4406]], "relaxed_in": "r²SCAN", "starting_structure": "a calculated one from the Alexandria database"}, "ground_state": {"method": "r²SCAN", "program": "our DFT code", "energy_above_hull_meV_per_atom": 71, "magnetic_order": "none"}, "notes_on_the_results": {"notes": ["Within 1.5 eV of the Fermi level the density of states, per eV and atom and averaged over about 0.1 eV, is highest (0.45) at −0.10 eV. Within 1.5 eV of the Fermi level it is lowest (0.31) at +0.45 eV."]}, "run_times": {"this_property": ["Our DFT code, r²SCAN single point with density of states, 2 runs (5 atoms, 567 k-points, 3,328-point k-mesh for the density of states): 25 to 26 s each on 16 vCPUs (AMD EPYC).", "Of these, the runs added for the analysis of the shells (methods run: r²SCAN) used 6.9 vCPU-minutes.", "Of these, the runs added for the analysis of the Fermi level (methods run: r²SCAN) used 6.7 vCPU-minutes.", "A calculation may also rest on runs that weren't added for it."]}}